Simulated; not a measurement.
{"formula": "TaS2", "space_group": "R-3m", "property": "phonon-limited electrical resistivity", "method": {"name": "An attempt at harmonic phonons and their coupling to the electrons by linear response in PBEsol, with spin–orbit coupling", "program": "dft", "known_error": "In our tests on 16 heavy metals it gave 0.6 to 1.3 times the measured resistivities, and typically 0.85 times."}, "notes": ["The second relaxation and the linear response have no dispersion forces.", "The second relaxation has no spin–orbit coupling.", "It's in PBEsol since the DFT code's linear response in r²SCAN doesn't take spin–orbit coupling."], "values": {"resistivity_300K_microohm_cm": null}, "structure": {"cell": {"a": 3.365, "c": 36.176}, "sites": [["Ta", "6c", 0, 0, 0.0824], ["S", "6c", 0, 0, 0.2089], ["S", "6c", 0, 0, 0.3738]], "relaxed_in": "r²SCAN+rVV10", "starting_structure": "a calculated one from the Materials Project"}, "ground_state": {"method": "r²SCAN+rVV10", "program": "dft", "energy_above_hull_meV_per_atom": 26, "magnetic_order": "none"}, "notes_on_the_results": {"notes": ["No value is given. In PBEsol it has an imaginary harmonic phonon, of 6.3i meV at q = (0.25, 0, 1) in the reciprocal axes of the cell that is given. The crystal may distort, or be held by its atoms' own motion, or the functional may be wrong. In that phonon, Ta has 65% of the atoms' mean square displacement and S 35%. That displacement is 71% in the plane of a and b and 29% along c. Of the mean square motion between Ta and its nearest neighbours (S), 9% is along the bonds and the rest across them. The run stops at the first phonon past about 2.5i meV, so any that it hadn't reached may be more strongly imaginary. For the linear response, the crystal was first relaxed again in PBEsol, where its volume is 2.3% smaller.", "The remaining notes are on the crystal's structure and ground state.", "The crystal lies 26 meV per atom above another structure of this formula, a measured one (COD 9007815) in space group P6_3/mmc."]}, "run_times": {"this_property": ["PBEsol single point (6 atoms, 100 k-points): 4 s on 4 vCPUs (AMD EPYC).", "PBEsol relaxation (6 atoms, 361 k-points, 8 steps): 12 s on 4 vCPUs (AMD EPYC).", "PBEsol relaxation (6 atoms, 1,024 k-points, 6 steps): 8 s on 16 vCPUs (AMD EPYC).", "PBEsol+SOC DFPT electron–phonon coupling with its ground state, Boltzmann resistivity and Eliashberg equations, stopped early after an imaginary phonon (6 atoms, 432 k-points, 16-point q-mesh): 12 min on 60 vCPUs (Intel Xeon).", "Together these used 12 vCPU-hours."]}}